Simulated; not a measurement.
{"formula": "Ca3YSb2", "space_group": "Immm", "property": "Bader charges", "method": {"name": "r²SCAN+rVV10, with Bader's analysis of the density", "program": "our DFT code", "known_error": "In our tests on over 100 crystals, our DFT code's and VASP's mean charges of an element differed by 0.01 e in the median, and by about 0.3 e at most, in perchlorates, where our DFT code's match a calculation with all the electrons."}, "notes": ["Sites are numbered by element in the order of the structure's list, and are given only where an element's atoms differ by 0.05 e or more.", "A Bader charge is not an oxidation state: in a salt it's usually smaller, and in an alloy it also counts how the atoms share the space.", "Our own script averages the atoms' charges, and gives any maximum of the density on a bond between two like atoms of a non-metal or metalloid to those atoms.", "Electrons between the atoms, as in an electride, count as an atom's unless the density has a maximum there.", "The values leave out spin–orbit coupling."], "structure": {"cell": {"a": 4.646, "b": 4.787, "c": 16.554}, "sites": [["Ca", "2a", 0, 0, 0], ["Ca", "4j", 0.5, 0, 0.1747], ["Y", "2c", 0.5, 0.5, 0], ["Sb", "4j", 0.5, 0, 0.3663]], "relaxed_in": "r²SCAN+rVV10", "starting_structure": "a calculated one from the Alexandria database"}, "values": {"mean_charges_e": {"Ca": 1.3, "Y": 0.42, "Sb": -2.16}, "charges_of_unlike_sites_e": {"Ca1": 1.18, "Ca2": 1.36}, "mean_basin_volumes_Å3": {"Ca": 16.3, "Y": 29.9, "Sb": 52.6}}, "ground_state": {"method": "r²SCAN+rVV10", "program": "our DFT code", "energy_above_hull_meV_per_atom": 53, "magnetic_order": "none"}, "run_times": {"this_property": ["Our DFT code, r²SCAN+rVV10 single point with Bader charges (6 atoms, 512 k-points): 33 s on 4 vCPUs (Intel Xeon)."]}}